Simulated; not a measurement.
{"formula": "CeSbBr6", "space_group": "C2/m", "property": "effective masses", "method": {"name": "r²SCAN+rVV10 without spin–orbit coupling or phonons, as the bare bands' conductivity masses, averaged over each edge's carriers at 300 K", "program": "The DFT code and BoltzTraP2 26.3.1"}, "notes": ["A carrier's mass is the harmonic mean over directions.", "The distance to the next band is the least at one k-point, among the states within 0.1 eV of the edge.", "A density-of-states mass is that of one band with both spins which would hold as many carriers.", "Spin–orbit coupling on its heavy atoms can change the masses markedly.", "The moments are held in their order, which a real crystal may have lost at 300 K. Another order, even of nearly the same energy, can halve or double a heavy mass.", "Values are capped at 50 mₑ. A heavier mass is only rough, and the interpolation's noise can make it far too light.", "Coordinates of k are in the reciprocal axes of the conventional cell.", "The remaining notes are on the crystal's structure and ground state.", "r²SCAN leaves the 4f electron of trivalent Ce at the Fermi level, which can make an insulator a metal. A partly filled 4f shell has several states in r²SCAN, and a calculation can end in one that is up to 0.1 eV per atom above the lowest.", "r²SCAN+rVV10 can choose the wrong magnetic order, or give one to a crystal that really has none."], "caution": "Some of these results are doubtful; see the notes after them.", "values": {"electron_mass_mₑ": 4.0, "electron_masses_by_direction_mₑ": {"along [10−1]": 1.5, "along [101]": 13, "along b": "over 50"}, "electron_mass_within_layers_mₑ": 2.7, "electron_density_of_states_mass_mₑ": 6.2, "effective_density_of_conduction_states_at_300_K_per_cm3": 3.9e+20, "conduction_bottom_at": "near k = (0.46, 0, −0.54)", "distance_to_the_next_conduction_band_of_its_spin_eV": 0.07, "distance_to_the_conduction_bottom_of_the_other_spin_eV": 0.59, "hole_mass_mₑ": "over 50", "hole_masses_by_direction_mₑ": {"along b": "over 50", "at 3° from a": "over 50", "at 3° from the normal to the ab plane": "over 50"}, "hole_mass_within_layers_mₑ": "over 50", "hole_density_of_states_mass_mₑ": 25, "effective_density_of_valence_states_at_300_K_per_cm3": 3.1e+21, "valence_top_at": "Γ", "distance_to_the_next_valence_band_of_its_spin_eV": 1.18, "distance_to_the_valence_top_of_the_other_spin_eV": 1.16}, "structure": {"cell": {"a": 7.07, "b": 11.658, "c": 7.054, "beta": 107.04}, "sites": [["Ce", "2a", 0, 0, 0], ["Sb", "2d", 0, 0.5, 0.5], ["Br", "4i", 0.2487, 0, 0.7404], ["Br", "8j", 0.2369, 0.3328, 0.7443]], "relaxed_in": "r²SCAN+rVV10", "starting_structure": "a calculated one from the Alexandria database"}, "ground_state": {"method": "r²SCAN+rVV10", "program": "dft", "energy_above_hull_meV_per_atom": 82, "magnetic_order": "ferromagnetic", "kind_of_order_is_decided_in_this_method": false}, "notes_on_the_results": {"notes": ["Electrons, whose edge lies at a point near k = (0.46, 0, −0.54): 1.49 mₑ along [10−1], 12.9 along [101] and 250 along b, with a harmonic mean of 3.99. Within the layers the mass runs from 1.49 mₑ along [10−1] to 12.9 along [101], with a harmonic mean of 2.67. Their density-of-states mass, that of one band with both spins which would hold as many carriers as all their valleys do, is 6.23 mₑ. At the edge's own wavevector, the next band of its spin lies 0.19 eV higher. Among the states within 0.1 eV of the edge, that vertical distance falls to about 0.07 eV. The other spin's edge lies about 0.59 eV higher.", "The valence band comes within 0.02 eV of its top at a point near k = (0.46, 0, −0.54) too.", "Holes, whose edge lies at Γ: 2400 mₑ along b, 4600 at 3° from a and 19000 at 3° from the normal to the ab plane, with a harmonic mean of 4300. Within the layers the mass runs from 4600 mₑ at 4° from a to 19000 at 4° from the normal to the ab plane, with a harmonic mean of 7400. Their band comes within 0.02 eV of that edge at a point near k = (0.46, 0, −0.54), where the gap counts as direct. Their density-of-states mass, that of one band with both spins which would hold as many carriers as all their valleys do, is 25.1 mₑ. At the edge's own wavevector, the next band of its spin lies 1.78 eV lower. Among the states within 0.1 eV of the edge, that vertical distance falls to about 1.18 eV. The other spin's edge lies about 1.16 eV lower.", "HSE06 puts the conduction bottom at zone-boundary point k = (0, 1, 0.5), so the electrons' masses may differ from these.", "HSE06 puts the valence top at zone-boundary point k = (0, 0, 0.5), so the holes' masses may differ from these.", "The gap of these bands, 1.00 eV, is well under HSE06's, 3.17, so their edges may be other states than the real ones, or have other shapes.", "The conduction band may be cerium's 4f, which r²SCAN misplaces.", "The remaining notes are on the crystal's structure and ground state.", "The magnetic order is undecided, since the lowest states are too close to rank with confidence.", "The magnetic order is in doubt, since the runs that ranked the orders may have filled the orbitals differently.", "Beside the open 4f shell of trivalent Ce, the gap in r²SCAN+rVV10 usually opens at the 4f levels, and one of this size was typically a third of HSE06's in our tests."], "on_the_method": {"known_error": "We have no test on magnets or on bands as narrow as its electrons' and holes', whose masses depend strongly on the functional, and whose real carriers often hop as small polarons."}}, "run_times": {"this_property": ["r²SCAN+rVV10 single point with band energies, 6 runs (8 atoms, 160 k-points, spin-polarised): from 64 s to 2.7 min (both of those: bands at 320 k-points) on 16 vCPUs (Intel Xeon), summing to 9.5 min.", "BoltzTraP2, band interpolation and Boltzmann transport (8 atoms, 4 bands, 556 irreducible k-points): 5 s on 4 vCPUs (Intel Xeon).", "Together these used 2.5 vCPU-hours."]}}